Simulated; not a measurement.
{"material": "amorphous Ge₁₅Te₈₅", "family": "infrared chalcogenide glasses", "design": {"base": "Te", "second": "Ge", "second_percent": 15, "third": null, "third_percent": 0, "fourth": null, "fourth_percent": 0}, "nominal_atomic_percent": {"Ge": 15.0, "Te": 85.0}, "method": "One cell of this glass, which learned potentials quenched from the melt and DFT then relaxed. One cell's values scatter about the glass's. The melts were cooled under a load, which was chosen to bring six trial glasses near their measured densities. So fast a quench leaves more disorder than a real glass has, and the composition may really crystallise or unmix. VASP then calculated the cells in r²SCAN+rVV10 at one k-point, without spin. A cell counts as relaxed if no force is over 0.15 eV/Å. A learned potential proposes how the ions follow a strain or a field, and directions in which it slides are pinned. That can leave one cell's modulus a fifth too high. The moduli are Voigt's averages, an upper bound. Neighbours are counted within 0.4 Å of the sum of their covalent radii but not across four-membered rings, and their means are over the atoms. The mean bond length averages each kind of bond's median. The formation energy is from the elements' crystals and molecules, whose runs had their own cutoff and k-meshes, with no correction. The electrons' responses are plain r²SCAN's. The spectrum is of independent electrons on a finer mesh, with the empty bands raised by HSE06's shift. Tauc's line is fitted where α is 100,000 to 400,000 per cm. The index is at 1550 nm, from that spectrum alone. The index leaves out the defects' absorption, below the Tauc gap or under 0.25 eV in r²SCAN. A nearly gapless cell's index can be a fifth from the others'.", "check_against_measurements": {"summary": "Against measurements on chalcogenide films and glasses, this method's mean error, and its root-mean-square error in a change, were: density 3% low and 4% (32 cases, and 1 with no value); Young's modulus 14% low and 20% (32 cases); index 7% high and 11% (18 cases); dielectric constant κ 4% high and 24% (8 cases, and 2 with no value); Tauc gap 22% low and 29% (27 cases). Over amorphous materials of all sorts, they were 1% high and 2% for 50 bond lengths, and 1% high and 13% for 53 coordination numbers. Between like materials the Tauc gap did no better than predicting no change. There were too few cases to judge dielectric constant κ. No formation energy or thermal conductivity was compared.", "properties": {"density": {"bar": "met", "least_change_taken_as_resolved": "10%"}, "Young's modulus": {"bar": "missed, with an error in a change of 20%, against a bar of 13% and 44% for predicting no change", "least_change_taken_as_resolved": "22%"}, "refractive index": {"bar": "missed, with an error in a change of 11%, against a bar of 3.5% and 22% for predicting no change", "least_change_taken_as_resolved": "13%"}, "mean bond length": {"bar": "missed, with an error in a change of 2.7% among films, against a bar of 2% and 22% for predicting no change", "least_change_taken_as_resolved": "4%"}, "mean coordination number": {"bar": "missed, with an error in a change of 13% (15% among films), against a bar of 10% and 69% for predicting no change", "least_change_taken_as_resolved": "17%"}}, "failed": {"Tauc gap, between like materials": "an error in a change of 29%, against a bar of 9% and 24% for predicting no change"}}, "atoms_in_the_cell": {"Ge": 15, "Te": 85}, "density_g_per_cm3": 5.435, "youngs_modulus_gpa": 18.186, "mean_coordination": 2.4, "mean_bond_length_angstrom": 2.727, "formation_energy_ev_per_atom": 0.086, "refractive_index": 4.506, "tauc_gap_ev": 0.693, "bulk_modulus_gpa": 14.915, "shear_modulus_gpa": 7.012, "hse06_gap_between_levels_at_gamma_ev": 0.836, "failures": ["It gave no response to a field. The electrons didn't reach self-consistency."], "structure_from_the_learned_potential": {"cubic_cell_side_angstrom": 15.161, "positions_angstrom": {"Ge": [[6.892, 3.013, 7.211], [7.394, 2.719, 10.805], [13.516, 0.737, 5.828], [2.321, 12.954, 12.749], [10.161, 5.916, 7.646], [13.435, 12.764, 13.415], [10.124, 10.277, 7.156], [7.428, 0.668, 14.13], [5.512, 11.821, 5.328], [11.744, 3.977, 4.504], [2.874, 11.063, 3.486], [11.627, 3.558, 11.498], [12.927, 12.308, 1.96], [11.752, 13.325, 8.686], [12.589, 9.103, 14.607]], "Te": [[14.901, 7.785, 8.328], [9.509, 3.096, 7.357], [11.053, 6.415, 5.088], [2.351, 7.293, 1.868], [9.315, 14.901, 12.671], [0.361, 1.801, 9.26], [12.459, 3.683, 2.028], [2.651, 13.084, 9.007], [1.933, 2.312, 5.058], [7.158, 4.22, 0.781], [7.145, 6.846, 6.552], [5.387, 12.717, 9.644], [5.572, 14.026, 14.692], [11.565, 2.894, 14.007], [13.469, 11.384, 8.651], [4.864, 9.516, 4.178], [7.794, 8.215, 9.774], [0.476, 0.897, 13.383], [0.851, 2.689, 0.331], [13.798, 3.345, 5.992], [5.984, 4.296, 9.265], [1.744, 4.629, 3.317], [10.084, 5.326, 14.021], [6.706, 10.622, 1.641], [6.088, 2.596, 13.057], [9.273, 4.559, 10.882], [2.261, 10.999, 7.334], [14.99, 8.257, 2.274], [8.441, 9.375, 5.35], [12.702, 5.915, 11.157], [8.484, 5.494, 2.863], [10.976, 6.083, 1.478], [4.29, 4.226, 1.915], [8.545, 1.635, 1.129], [3.404, 1.745, 0.895], [4.902, 7.606, 10.626], [9.81, 2.244, 4.746], [10.361, 14.352, 0.516], [14.43, 10.956, 15.069], [11.252, 14.857, 6.635], [13.089, 15.121, 14.659], [6.3, 0.515, 7.518], [13.679, 6.819, 15.077], [11.121, 14.198, 3.292], [0.583, 10.167, 4.402], [5.904, 3.953, 5.013], [12.076, 9.986, 3.041], [4.537, 1.525, 4.695], [7.081, 13.468, 4.082], [12.721, 5.095, 8.458], [12.108, 14.768, 10.82], [6.166, 10.877, 7.711], [14.923, 12.927, 3.631], [10.37, 9.561, 0.836], [3.05, 3.401, 11.561], [8.4, 8.411, 13.684], [1.663, 13.796, 0.037], [3.269, 11.562, 0.983], [4.028, 14.819, 11.926], [0.317, 14.844, 7.126], [5.665, 6.226, 12.927], [6.033, 8.408, 15.144], [12.36, 2.085, 9.422], [1.875, 9.123, 9.392], [10.643, 8.513, 8.954], [11.133, 11.844, 12.464], [13.797, 0.58, 3.216], [7.872, 10.252, 11.669], [1.507, 7.136, 12.293], [2.396, 9.124, 14.147], [7.618, 12.154, 14.686], [9.285, 12.394, 8.501], [0.967, 6.53, 6.103], [3.282, 13.192, 4.99], [3.0, 5.323, 7.47], [0.017, 13.165, 11.467], [3.774, 10.797, 12.407], [9.348, 11.856, 3.795], [4.563, 7.635, 7.472], [12.029, 9.248, 12.099], [3.067, 5.426, 13.806], [0.411, 4.116, 11.243], [3.142, 1.323, 9.515], [12.465, 10.867, 6.139], [7.983, 0.377, 9.815]]}}, "structure_relaxed_by_dft": {"cubic_cell_side_angstrom": 15.392, "positions_angstrom": {"Ge": [[7.116, 2.895, 7.315], [7.713, 2.713, 10.963], [13.765, 1.021, 5.705], [2.199, 13.077, 13.241], [10.386, 6.202, 7.522], [13.621, 12.877, 13.6], [10.362, 10.716, 7.126], [7.535, 0.775, 14.415], [5.614, 12.036, 5.379], [12.235, 4.245, 4.617], [2.863, 11.205, 3.73], [11.768, 3.804, 11.737], [13.054, 12.523, 1.974], [11.975, 13.791, 8.813], [12.72, 9.216, 14.791]], "Te": [[14.402, 8.602, 7.908], [9.746, 3.278, 7.527], [11.651, 6.704, 5.102], [2.196, 7.387, 2.248], [9.279, 14.864, 13.075], [0.488, 1.318, 9.231], [12.618, 3.608, 2.086], [2.765, 13.029, 9.324], [2.088, 2.127, 5.222], [7.177, 4.252, 0.876], [7.898, 7.08, 6.672], [5.492, 12.91, 9.825], [5.446, 14.45, 15.057], [11.242, 2.849, 14.119], [13.779, 11.947, 8.424], [4.823, 9.667, 4.475], [8.17, 8.64, 9.525], [0.559, 1.227, 13.938], [0.941, 3.165, 0.633], [14.243, 3.565, 6.152], [6.163, 4.147, 9.418], [1.641, 4.871, 3.324], [10.159, 5.394, 14.391], [6.644, 10.522, 1.254], [6.28, 2.661, 13.17], [9.481, 4.66, 10.762], [2.74, 10.353, 8.442], [15.038, 8.487, 2.429], [8.638, 9.548, 5.465], [13.249, 5.952, 11.684], [8.465, 5.632, 2.888], [11.065, 6.123, 1.562], [4.482, 4.493, 2.2], [8.545, 1.628, 1.278], [3.592, 2.304, 0.763], [4.622, 8.103, 10.359], [10.214, 2.655, 4.85], [10.385, 14.408, 0.548], [14.579, 11.056, 15.249], [11.613, 0.064, 6.832], [12.976, 15.122, 14.951], [6.621, 0.391, 7.716], [13.794, 6.946, 0.168], [11.191, 14.315, 3.383], [0.493, 10.506, 4.61], [5.934, 3.636, 5.101], [12.125, 10.155, 2.999], [4.69, 1.166, 4.729], [6.927, 13.503, 3.689], [13.479, 5.135, 9.013], [12.25, 14.999, 11.077], [6.378, 11.237, 7.775], [15.073, 13.116, 3.742], [10.487, 9.725, 0.723], [3.331, 3.258, 10.918], [8.835, 8.615, 13.536], [1.532, 13.588, 0.363], [3.44, 11.668, 1.202], [4.123, 14.828, 12.569], [0.666, 15.376, 6.541], [5.828, 6.321, 12.162], [6.31, 8.484, 14.716], [12.804, 2.308, 9.857], [0.778, 9.126, 9.929], [10.9, 8.808, 8.861], [11.511, 11.936, 12.341], [13.792, 0.719, 3.118], [8.254, 10.512, 11.616], [1.603, 7.046, 12.969], [2.476, 9.102, 14.638], [7.467, 12.482, 14.866], [9.52, 12.785, 8.554], [0.58, 6.909, 6.271], [3.341, 13.34, 5.178], [1.832, 5.439, 8.22], [0.028, 13.635, 11.814], [3.654, 10.902, 12.883], [9.339, 12.102, 3.553], [4.277, 6.714, 7.983], [12.256, 9.188, 12.238], [3.565, 5.247, 13.482], [0.634, 2.943, 11.716], [3.281, 1.01, 9.134], [12.555, 11.586, 5.96], [8.246, 0.318, 10.025]]}}, "run_times": ["melt and quench on a learned NEP in LAMMPS, and an anneal on PET-MAD-S 1.6, 6 runs (100 atoms): 1,065 to 1,109 s each on 4 vCPUs (AMD EPYC).", "r²SCAN+rVV10 relaxation in VASP, 6 runs (100 atoms): 1,198 to 3,323 s each on 16 vCPUs (AMD EPYC, Intel Xeon).", "a step, with no result, 4 runs: 62 to 9,952 s each on 16 vCPUs (AMD EPYC, Intel Xeon).", "r²SCAN+rVV10 elastic constants in VASP, 6 runs (100 atoms): 978 to 1,818 s each on 16 vCPUs (AMD EPYC, Intel Xeon).", "HSE06 levels in VASP, 4 runs (100 atoms): 184 to 229 s each on 16 vCPUs (AMD EPYC, Intel Xeon).", "r²SCAN optical spectrum in VASP, 4 runs (100 atoms): 451 to 841 s each on 16 vCPUs (AMD EPYC, Intel Xeon)."]}